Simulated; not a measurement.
{"formula": "Ba2ZrO4", "space_group": "I4/mmm", "property": "point defect", "of": {"defect": "K on Ba's site"}, "method": {"name": "DD-RSH-CAM supercell at one k-point, with the atoms held where r²SCAN left them after a search in PBEsol, and corrected for its size", "program": "VASP 6.6.1, with our DFT code for the band gap and the permittivities, and pydefect 0.10.1 for the correction", "known_error": "Four deep acceptors' levels were 0.4 to 1.2 eV deeper than measured."}, "notes": ["Charges from +1 to −1 were calculated, in a supercell of 63 atoms whose images lie 11.2 Å apart. There, at one mean-value k-point, away from Γ, VASP relaxed eight defect structures with PBEsol, and then, with r²SCAN, the best at each charge that the defect held. A relaxation stops, often at its first step in the second functional, once it is predicted to gain under 4 meV more in the first or 8 meV in the second, and that gain is counted. One that runs out of steps may have up to 50 meV left. The size correction (after Kumagai and Oba) uses a static permittivity of 20 to 44 by axis.", "VASP then ran DD-RSH-CAM on three of the defect's structures and on the perfect cell, with the atoms held. Those are the states that were stable in r²SCAN or might become so, and the hybrid hasn't tested any other charge. The valence-band top is the perfect cell's highest level, moved by r²SCAN's step from its k-point to the true top, and the gap of 5.9 eV is DD-RSH-CAM's by our DFT code. DD-RSH-CAM's share of exact exchange falls from 100% at short range to 24% at long range, which is the inverse of the crystal's electronic permittivity, and is half way between at 0.3 Å. Where a band edge is made of d levels whose shell isn't full, DD-RSH-CAM's gap can be far too wide: by 1 to 3 eV in the monoxides from MnO to NiO (Liu et al., 2020, J. Phys.: Condens. Matter 32, 015502). In our tests it is 0.7 eV too wide in TiO₂, whose shell is empty, and in LiCoO₂, whose cobalt has no moment, it is 6.5 eV where HSE06 gives 4.2.", "This K has no valence electron left to give once the defect's charge is −1, so at +1 the further holes are on the host's atoms, some of which may have formed a new bond. Only the nearest neighbours are listed, so longer bonds may be left out.", "The remaining notes are on the crystal's structure and ground state.", "The gap in r²SCAN is typically 20 to 30% too narrow, by our tests."], "caution": "Some of these results are doubtful; see the notes after them.", "structure": {"cell": {"a": 4.196, "c": 13.474}, "sites": [["Ba", "4e", 0, 0, 0.3527], ["Zr", "2a", 0, 0, 0], ["O", "4c", 0, 0.5, 0], ["O", "4e", 0, 0, 0.1572]], "relaxed_in": "r²SCAN", "starting_structure": "a calculated one from the Materials Project"}, "values": {"host_band_gap_eV": 5.94, "stable_charges": [1, 0, -1], "transition_levels": [{"charges": "+1/0", "above_valence_band_eV": 1.45, "below_conduction_band_eV": 4.49}, {"charges": "0/-1", "above_valence_band_eV": 1.82, "below_conduction_band_eV": 4.11}]}, "ground_state": {"method": "r²SCAN", "program": "our DFT code", "energy_above_hull_meV_per_atom": 0, "magnetic_order": "none"}, "notes_on_the_results": {"notes": ["As the Fermi level rises through the gap, the defect's charge goes from +1 to 0, then −1. (+1/0) lies 1.45 eV above the valence-band top and 4.49 eV below the conduction-band bottom. (0/−1) lies 1.82 eV above the valence-band top and 4.11 eV below the conduction-band bottom.", "Counting from the valence-band top, the study from r²SCAN's energies, in HSE06's gap of 4.6 eV, has (+1/0) unsettled at 0.33 eV; (0/−1) at 0.84 eV. That puts (0/−1) 3.76 eV below HSE06's conduction-band bottom. That study's energy at a charge of 0 isn't plain r²SCAN's, whose self-interaction tends to spread a carrier. The trapped hole's energy is taken from its orbital, as calculated in the same structure without that carrier.", "At a charge of −1, it has 9 O at 2.68 to 3.12 Å, where Ba had 9 O at 2.63 to 2.97 Å. At a charge of 0, with one unpaired electron and 85% of the atoms' spin on one O, it has 9 O at 2.69 to 3.11 Å, where Ba had 9 O at 2.63 to 2.97 Å. At a charge of +1, it has 9 O at 2.89 to 3.19 Å and 2 Zr at 3.51 Å, where Ba had 9 O at 2.63 to 2.97 Å and 2 Zr at 3.57 Å, and one O atom has moved 1.2 Å off its site.", "At a charge of +1, DD-RSH-CAM leaves a force of 1.3 eV/Å, net of any in the perfect cell, on an atom, so that state might gain up to some tenths of an eV by relaxing. With self-interaction taken out, the study in r²SCAN traps a hole 0.84 eV from the valence-band top, at a charge of 0. Methods can differ by half an eV or more on such a carrier, even on one structure.", "In the study in r²SCAN, the last hole at a charge of +1 is bound hardly more deeply, if at all, than one that traps itself in the perfect crystal, which gains 0.50 eV with its self-interaction avoided. So it may belong or pass to the host, and that charge may not be stable."]}, "run_times": {"this_property": ["Our DFT code, r²SCAN DFPT permittivity and Born charges with their ground state (7 atoms, 72 k-points, 72-point k-mesh for the density and further k-points of its own for the field's response): 15 s on 4 vCPUs (Intel Xeon 6975P-C).", "Our DFT code, RPA@r²SCAN dielectric matrix at one q-point with its ground state (7 atoms, 9 k-points, 1,065 empty bands, 150 eV screening cutoff): 7 s on 16 vCPUs (AMD EPYC).", "Our DFT code, DD-RSH-CAM single point (7 atoms, 75 k-points): 11 s on 16 vCPUs (AMD EPYC).", "Our DFT code, DD-RSH-CAM's screened stand-in single point with band energies (7 atoms, 75 k-points, bands at 3 k-points): 28 s on 16 vCPUs (AMD EPYC).", "Our DFT code, r²SCAN single point (7 atoms, 72 k-points): 6 s on 4 vCPUs (AMD EPYC).", "Our DFT code, HSE06 single point with band energies (7 atoms, 75 k-points, bands at 3 k-points): 19 s on 16 vCPUs (AMD EPYC).", "Our DFT code, r²SCAN single point with band energies (7 atoms, 147 k-points, bands at 4 k-points): 6 s on 4 vCPUs (AMD EPYC).", "Our DFT code, r²SCAN DFPT Γ-point phonons, permittivity and Born charges with their ground state (7 atoms, 72 k-points, 72-point k-mesh for the density and further k-points of its own for the field's response): 48 s on 4 vCPUs (Intel Xeon Platinum 8259CL).", "pydefect, finite-size charge corrections, 17 runs: 2 to 4 s each on 4 vCPUs (AMD EPYC), summing to 46 s.", "Its runs, timed or not, include those on the perfect crystal, and the semilocal search for the defect's structures."]}}